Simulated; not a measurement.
{"formula": "TiS3", "space_group": "P2_1/m", "property": "the gap in a hybrid made for molecules, with unscreened exchange at long range", "method": {"name": "a long-range corrected hybrid, starting from the crystal as relaxed in r²SCAN+rVV10", "program": "dft", "settings": {"hybrid": "LC-wPBE"}, "run_in": "LC-ωPBE", "as_run": ["The DFT code calculated the crystal as relaxed in r²SCAN+rVV10, with no atom moved, in LC-ωPBE, which has no exact exchange at short range and 100% at long range, on PBE."], "in_general": "CAM-B3LYP (Yanai et al., 2004) and LC-ωPBE (Vydrov and Scuseria, 2006) lack a crystal's screening. Spin–orbit coupling and zero-point motion are left out. Allowing for those, in our tests CAM-B3LYP's gaps were 1 to 3 eV too wide in semiconductors and main-group oxides, and LC-ωPBE's 4 to 5, reaching 5 and 7 with partly filled d shells. CAM-B3LYP was within about 1 eV in alkali halides and alkaline-earth fluorides. The DFT code gives the levels and the moments. Our own scripts find the band edges, taking levels between the k-mesh's points from a like hybrid of shorter range."}, "notes": ["The DFT code calculated the crystal as relaxed in r²SCAN+rVV10, with no atom moved, in LC-ωPBE, which has no exact exchange at short range and 100% at long range, on PBE."], "values": {"band_gap_by_LC-ωPBE_in_eV": 5.77}, "structure": {"cell": {"a": 4.996, "b": 3.402, "c": 8.818, "beta": 97.44}, "sites": [["Ti", "2e", 0.2155, 0.25, 0.3476], ["S", "2e", 0.0293, 0.25, 0.822], ["S", "2e", 0.6227, 0.25, 0.8254], ["S", "2e", 0.7381, 0.25, 0.4498]], "relaxed_in": "r²SCAN+rVV10", "starting_structure": "a measured one from the Crystallography Open Database"}, "notes_on_the_results": {"notes": ["Band gap (LC-ωPBE): 5.77 eV, indirect, from Γ to the zone-boundary point k = (0, 0, 0.5). The least direct gap is 5.81 eV, at the zone-boundary point k = (0, 0, 0.5). r²SCAN+rVV10's own gap is 0.48 eV, and its least direct gap is 0.51 eV. Here k is in the reciprocal axes of the conventional cell."]}, "run_times": {"this_calculation": ["LC-ωPBE single point (8 atoms, 120 k-points): 2.2 min on 16 vCPUs (Intel Xeon).", "The DFT code, double-range-separated hybrid single point with band energies (8 atoms, 120 k-points, bands at 2 k-points): 45 s on 16 vCPUs (AMD EPYC).", "Together these used 47 vCPU-minutes."]}}